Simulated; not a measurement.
{"formula": "Sr3P14", "space_group": "P2_1/c", "property": "point defect", "of": {"defect": "C on P's site", "site": ["P", "4e", 0.2526, 0.0021, 0.684]}, "method": {"name": "r²SCAN supercell at one k-point, searched from several starting structures in PBEsol, corrected for its size, and set against HSE06's band edges", "program": "VASP 6.6.1, with our DFT code for the band edges and the permittivity, and pydefect 0.10.1 for the correction", "known_error": "Twenty-four acceptors' levels were 0.26 eV from measured ones on average, and mostly too deep; formation energies were 0.5 eV off for Schottky and Frenkel pairs, nearly all in halides, and a like calculation of neutral oxygen vacancies was 0.8 eV off."}, "notes": ["Charges from +1 to −1 were calculated, in a supercell of 68 atoms whose images lie 11.8 Å apart. There, at one mean-value k-point, away from Γ, VASP relaxed eleven defect structures with PBEsol, and then, with r²SCAN, the best at each charge that the defect held. A relaxation stops, often at its first step in the second functional, once it is predicted to gain under 4 meV more in the first or 8 meV in the second, and that gain is counted. One that runs out of steps may have up to 50 meV left. The size correction (after Kumagai and Oba) uses a static permittivity of 12.0 to 15.0 by axis. Of three sites it is on the one that is lowest at a charge of −1, by 0.17 and 0.36 eV in PBEsol. Its other charges were started only there, and on another site its levels may differ. Of the seven sites that P has, only three were calculated.", "The remaining notes are on the crystal's structure and ground state.", "The gap in r²SCAN is typically 20 to 30% too narrow, by our tests."], "caution": "Some of these results are doubtful; see the notes after them.", "values": {"host_band_gap_eV": 2.54, "stable_charges": [1, 0, -1], "transition_levels": [{"charges": "+1/0", "above_valence_band_eV": 0.67, "below_conduction_band_eV": 1.87}, {"charges": "0/-1", "above_valence_band_eV": 0.82, "below_conduction_band_eV": 1.72}], "formation_energy_with_fermi_level_at_valence_band_top_eV": {"+1": 1.88, "0": 2.55, "-1": 3.37}, "formation_energy_with_fermi_level_in_mid_gap_eV": 2.1, "growth_for_these_energies": {"favours_the_defect": "most", "chemical_potentials_from_elements_at_0_K_eV": {"C": 0.0, "P": -0.07}, "in_equilibrium_with": ["elemental C", "solid SrP₇ (structure by analogy)", "solid SrP₃ from the Materials Project"]}, "unpaired_electrons": {"+1": 0, "0": 1, "-1": 0}, "capture_of_a_carrier": {"charge_before": 0, "captures": "electron", "zero_phonon_line_eV": 1.72, "relaxation_energy_eV": 0.5, "mean_phonon_energy_meV": 28, "huang_rhys_factor": 17.9, "classical_barrier_to_nonradiative_capture_eV": 0.74, "emission_peak_if_radiative_eV": 1.22, "emission_width_at_300_K_eV": 0.4}}, "structure": {"cell": {"a": 6.386, "b": 12.804, "c": 11.782, "beta": 122.72}, "sites": [["Sr", "2a", 0, 0, 0], ["Sr", "4e", 0.1954, 0.1578, 0.3872], ["P", "4e", 0.0273, 0.1472, 0.6461], ["P", "4e", 0.2454, 0.2273, 0.1376], ["P", "4e", 0.2526, 0.0021, 0.684], ["P", "4e", 0.2792, 0.0822, 0.859], ["P", "4e", 0.3796, 0.7079, 0.7287], ["P", "4e", 0.3888, 0.6758, 0.5485], ["P", "4e", 0.4266, 0.5516, 0.8186]], "relaxed_in": "r²SCAN", "starting_structure": "a calculated one from the Materials Project"}, "ground_state": {"method": "r²SCAN", "program": "our DFT code", "energy_above_hull_meV_per_atom": 3, "magnetic_order": "none"}, "notes_on_the_results": {"notes": ["Aligned by the mean electrostatic potential, HSE06's valence-band top lies 0.29 eV below r²SCAN's, and its conduction-band bottom 0.16 eV above r²SCAN's, whose gap is 2.10 eV with the supercell's settings. Unless it is said below, a deep level stays put while those edges move, so its depth changes by that edge's shift.", "At a charge of −1, it has 3 P at 1.81 to 1.85 Å, where P had 3 P at 2.16 to 2.24 Å, and lies 0.3 Å off the site. At a charge of 0, with one unpaired electron and 55% of the atoms' spin on one P, it has 3 P at 1.76 to 1.85 Å, where P had 3 P at 2.16 to 2.24 Å, and lies 0.3 Å off the site. At a charge of +1, it has 3 P at 1.80 to 1.89 Å, where P had 3 P at 2.16 to 2.24 Å, and lies 0.5 Å off the site, and one P atom has moved 0.9 Å towards the defect's site.", "These energies put the crystal 3 meV per atom above its competing phases of other formulas, which is within the functional's error, so it is taken as level with them, which narrows the chemical potentials' range or fixes them.", "At a charge of 0 the defect can capture an electron from the conduction-band bottom, which frees 1.72 eV. The atoms then move, by 5.5 amu^½ Å in mass-weighted distance, and give 0.50 eV to phonons, so the emission peaks at 1.22 eV. Of that relaxation, 0.12 eV is the correction for the cell's size, mostly for the ions' polarisation beyond it. The motion and its forces are only those within the cell. By the forces that set off that motion, the phonons' mean energy is 28 meV, and so the Huang–Rhys factor is 18. That makes the band 0.28 eV wide at half its height in the cold, and 0.40 eV at 300 K. The two states' parabolas cross 0.74 eV up, which is the classical barrier to capture without light. Any error in HSE06's gap passes into these energies. Stiff modes rule the phonons' mean energy, so the Huang–Rhys factor is a lower bound. The electron is taken from its band's edge, though by this method it first traps itself in this crystal, by perhaps 0.25 eV, which would lower the zero-phonon line by as much. In our tests in GaN, this method's emission peaks were 0.15 to 0.9 eV too low.", "The charge 0 is stable by only 0.08 eV, which is within this method's error, so it may not be stable at all. Only the nearest neighbours are listed, so longer bonds may be left out. HSE06 often makes so wide a gap too narrow, by a few tenths of an eV or, in the widest, by over 2 eV, so levels may lie further from one edge or both than is given, and one just inside the true gap may be missed. The edges' error also passes into the formation energies of charged states, and of those with a shallow or localised carrier."]}, "run_times": {"this_property": ["Our DFT code, r²SCAN single point (34 atoms, 12 k-points): 18 s on 4 vCPUs (AMD EPYC).", "Our DFT code, HSE06 single point with band energies (34 atoms, 12 k-points, bands at 6 k-points): 5.8 min on 32 vCPUs (AMD EPYC).", "Our DFT code, r²SCAN single point with band energies (34 atoms, 45 k-points, bands at 4 k-points): 15 s on 16 vCPUs (AMD EPYC).", "Our DFT code, r²SCAN DFPT Γ-point phonons, permittivity and Born charges with their ground state (34 atoms, 24 k-points, further k-points of its own for the field's response): 5.3 min on 16 vCPUs (Intel Xeon).", "pydefect, finite-size charge corrections, 12 runs: 2 to 3 s each on 4 vCPUs (AMD EPYC), summing to 25 s.", "Its runs, timed or not, include those on the perfect crystal, and any on an element, but not those behind its hull of competing phases."]}}